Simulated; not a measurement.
{"formula": "MnIn2Se2S2", "space_group": "C2", "property": "lattice thermal conductivity", "of": {"temperature_K": 300}, "method": {"name": "the phonons' Boltzmann equation with three-phonon, four-phonon and isotope scattering but none by spins, and wave-like tunnelling between branches, on forces from r²SCAN+rVV10", "program": "The DFT code, phono3py 4.13 and FourPhonon 1.3, with our own scripts for the force constants", "known_error": "In our test of r²SCAN near 300 K on 44 crystals that are bonded in three dimensions, it lay typically 13% above single crystals' measured values and 50% above polycrystals', and one in ten was off by a factor of 2. None of those was a metal or a magnet, or held hydrogen."}, "notes": ["Se and S are ordered here on sites with like surroundings, over which a real sample may mix them at random. The conductivity is the ordered model's. Scattering by disorder is left out, so the disordered alloy's may be several times lower, above all where it mixes unlike masses.", "The conductivity is a mean over directions, for the perfect lattice as it is at 0 K, whether or not that survives to this temperature.", "The force constants were fitted to the forces in 100 randomly displaced supercells, with Born charges found by perturbation theory with PBEsol+U, on the crystal as relaxed in that, with a U of 3.9 eV on Mn.", "The strongest bonds set the cubic forces' share, which says little of a loosely held atom.", "The carriers' medians are weighted by the heat that each mode carries, and that of the free path needn't be the product of the other two. These medians follow whichever modes still carry the heat, so more scattering can raise them.", "Branches are counted from the lowest at each wavevector.", "The phonons' mesh has 1,638 wavevectors, and a listed mode's share of the heat is that of all its equivalent wavevectors together. The modes nearest Γ also stand for the longer waves that the mesh misses, so their shares, and those of the lowest frequencies, depend on the mesh.", "Tunnelling between branches is in the conductivity, and is left out of the shares of the heat and of the medians.", "The grains' walls are taken to scatter every phonon. The values by axis within one grain include tunnelling.", "An element's sites are numbered in the order in which the structure lists them.", "The heat capacity and the diffusivity too are the vibrations' alone.", "Wavevectors q are in the reciprocal axes of the conventional cell.", "The remaining notes are on the crystal's structure and ground state.", "Without a U, the gap in r²SCAN+rVV10 of a compound with moments on an open d shell can be several times too narrow.", "r²SCAN+rVV10 can choose the wrong magnetic order, or give one to a crystal that really has none."], "structure": {"cell": {"a": 7.992, "b": 11.298, "c": 5.648, "beta": 134.29}, "sites": [["Mn", "2a", 0, 0, 0], ["In", "2a", 0, 0.5073, 0], ["In", "2b", 0, 0.2605, 0.5], ["Se", "4c", 0.2313, 0.6422, 0.5153], ["S", "4c", 0.2381, 0.8789, 0.9806]], "relaxed_in": "r²SCAN+rVV10", "starting_structure": "a calculated one from the Open Quantum Materials Database"}, "values": {"conductivity_W_per_m_K": 4.7, "conductivity_by_axis_W_per_m_K": {"a": 4.3, "b": 5.2, "c": 4.4}, "principal_conductivities_W_per_m_K": [4.3, 4.7, 5.2], "isotopically_pure_conductivity_W_per_m_K": 4.8, "conductivity_in_100_nm_grains_W_per_m_K": 2.6, "conductivity_by_axis_within_one_100_nm_grain_W_per_m_K": {"a": 2.5, "b": 2.9, "c": 2.4}, "frequency_below_which_heat_is_carried_in_100_nm_grains_cm-1": {"50%": 40, "90%": 79}, "percent_of_heat_by_the_lowest_three_branches_in_100_nm_grains": 79, "lattice_thermal_diffusivity_mm2_per_s": 3.2, "isochoric_heat_capacity_MJ_per_m3_K": 1.48, "heat_carriers": {"median_free_path_nm": 76, "median_speed_km_per_s": 1.9, "median_lifetime_ps": 35, "percent_of_heat_capacity_that_carries_half_the_heat": 1.1}, "frequency_below_which_heat_is_carried_cm-1": {"50%": 33, "90%": 66}, "percent_of_heat_by_frequency_cm-1": {"0 to 10": 5, "10 to 20": 18, "20 to 30": 21, "30 to 40": 22, "40 to 50": 15, "50 to 60": 7, "60 to 70": 3, "70 to 80": 3, "80 to 90": 1, "over 90": 4}, "percent_of_heat_by_branch": {"1": 31, "2": 32, "3": 25, "4": 3, "5": 3, "6": 2, "7 to 21": 5}, "modes_that_carry_the_most_heat": [{"branch": 2, "at": "q = (1/9, 1/7, −1/13)", "equivalent_wavevectors": 4, "frequency_cm-1": 14, "speed_km_per_s": 2.7, "lifetime_ps": 130, "percent_of_heat": 1.7}, {"branch": 1, "at": "q = (1/9, 0, −1/13)", "equivalent_wavevectors": 2, "frequency_cm-1": 8, "speed_km_per_s": 2.2, "lifetime_ps": 320, "percent_of_heat": 1.6}, {"branch": 3, "at": "q = (0, 0, 1/13)", "equivalent_wavevectors": 2, "frequency_cm-1": 20, "speed_km_per_s": 3.1, "lifetime_ps": 130, "percent_of_heat": 1.6}, {"branch": 3, "at": "q = (0, 1/7, 0)", "equivalent_wavevectors": 2, "frequency_cm-1": 14, "speed_km_per_s": 3.2, "lifetime_ps": 180, "percent_of_heat": 1.6}, {"branch": 3, "at": "q = (1/9, 1/7, −1/13)", "equivalent_wavevectors": 4, "frequency_cm-1": 25, "speed_km_per_s": 3.8, "lifetime_ps": 57, "percent_of_heat": 1.4}, {"branch": 3, "at": "q = (1/9, 1/7, 0)", "equivalent_wavevectors": 4, "frequency_cm-1": 27, "speed_km_per_s": 3.4, "lifetime_ps": 57, "percent_of_heat": 1.3}, {"branch": 3, "at": "q = (1/9, 0, −1/13)", "equivalent_wavevectors": 2, "frequency_cm-1": 18, "speed_km_per_s": 3.6, "lifetime_ps": 92, "percent_of_heat": 1.2}, {"branch": 3, "at": "q = (0, 1/7, 1/13)", "equivalent_wavevectors": 4, "frequency_cm-1": 29, "speed_km_per_s": 3.6, "lifetime_ps": 49, "percent_of_heat": 1.2}], "heat_capacity_weighted_anharmonic_linewidth_percent_of_frequency": 1.4, "cubic_forces_at_classical_thermal_displacements_percent_of_harmonic": 21, "four_phonon_percent_of_heat_carrying_phonons_scattering": 12, "tunnelling_percent_of_conductivity": 1}, "ground_state": {"method": "r²SCAN+rVV10", "program": "dft", "energy_above_hull_meV_per_atom": 37, "magnetic_order": "antiferromagnetic"}, "notes_on_the_results": {"notes": ["The direction of the lowest principal value lies 18° from a.", "The forces are those of the antiferromagnetic state that was calculated, at 0 K. Its spins then have less symmetry than the crystal, so the fit averages the force constants over their domains, and misses the harmonic forces by 0.7%. Heat that the spins carry is left out, and so is their scattering of phonons. That scattering would lower the lattice's part, above all where the spins are disordered. In our test at 300 K, MnF₂, MnO and MnTe, and NiO and Fe₂O₃ with a U, came out at 0.7 to 1.4 times their measured conductivities, but Cr₂O₃ at 3.4 times.", "The conductivity would be 14% higher without four-phonon scattering, and unchanged in the relaxation-time approximation.", "Our own correction for the longest sound waves, which phono3py's mesh samples poorly, gives 10% of the conductivity.", "By the fitted force constants, the lowest optical mode at Γ is 68 cm⁻¹, with 39% of its kinetic energy on In (28% on In1 and 11% on In2), 36% on Se and 16% on Mn; and the lowest mode of the waves that double the cell, at q = (0, 0, 1/2), is 32 cm⁻¹, with 51% of its kinetic energy on In (32% on In2 and 19% on In1) and 36% on Se. Under 40 cm⁻¹ the fit can be off by tens of cm⁻¹, and can hide a weak instability. A mode can be low because its atoms are heavy, so these shares needn't show which atom is held most loosely.", "A separate calculation of its harmonic spectrum, by frozen waves, found no imaginary mode at its own wavevectors."]}, "run_times": {"this_property": ["Drawing of randomly displaced supercells: 1 s on 4 vCPUs (Intel Xeon).", "r²SCAN+rVV10 single point, 104 runs (spin-polarised): from 16 s (42 atoms, 6 k-points) to 87 s (70 atoms, 12 k-points) on 16 vCPUs, summing to 65 min.", "PBEsol+U single point (14 atoms, 32 k-points, spin-polarised): 25 s on 4 vCPUs (AMD EPYC).", "PBEsol+U single point (14 atoms, 120 k-points, spin-polarised): 22 s on 16 vCPUs (AMD EPYC).", "PBEsol+U relaxation (14 atoms, 32 k-points, spin-polarised, 6 steps): 17 s on 16 vCPUs (AMD EPYC).", "PBEsol+U single point with band energies, 2 runs (14 atoms, 120 k-points, spin-polarised): 26 s (bands at 15 k-points) and 46 s (bands at 110 k-points) on 16 vCPUs (AMD EPYC).", "PBEsol+U DFPT permittivity and Born charges with their ground state (14 atoms, 72 k-points, 126-point k-mesh for the density and further k-points of its own for the field's response, spin-polarised): 3.0 min on 16 vCPUs (AMD EPYC).", "phono3py and FourPhonon, phonon Boltzmann transport with three-phonon scattering and randomly sampled four-phonon processes, after a fit of force constants to given forces (7 atoms, 1,638 three-phonon q-points): 6.5 min on 16 vCPUs (AMD EPYC).", "Together these used 20 vCPU-hours."]}}